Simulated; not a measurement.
{"formula": "Sc6NiIr5", "space_group": "Cmmm", "property": "magnetic moments under pressure", "method": {"name": "r²SCAN, from cells of slightly less and more volume with the shape and atoms relaxed, at 0 K", "program": "dft", "known_error": "In our tests of r²SCAN on three strongly magnetic metals, the net moment's fall with pressure was within 12% of the measured one in two of them, but three times too small in YFe₂, and in 29 crystals whose d ln m/d ln V was 1 or more, another meta-GGA found no magnetic order in half, and typically differed by a factor of two in the rest."}, "notes": ["The values leave out spin–orbit coupling."], "caution": "The crystal's structure or ground state is in some doubt; see the notes after the results.", "structure": {"cell": {"a": 4.541, "b": 13.624, "c": 6.379}, "sites": [["Sc", "4k", 0, 0, 0.2471], ["Sc", "8n", 0, 0.3343, 0.248], ["Ni", "2b", 0.5, 0, 0], ["Ir", "2c", 0.5, 0, 0.5], ["Ir", "4i", 0, 0.1658, 0], ["Ir", "4j", 0, 0.1669, 0.5]], "relaxed_in": "r²SCAN", "starting_structure": "a calculated one from the Alexandria database"}, "values": {"log_moment_slope_with_log_volume": null, "hydrostatic_bulk_modulus_GPa": 167}, "ground_state": {"method": "r²SCAN", "program": "dft", "energy_above_hull_meV_per_atom": 4, "magnetic_order": "antiferromagnetic", "kind_of_order_is_decided_in_this_method": false}, "notes_on_the_results": {"notes": ["With 2% less and more volume (steps of 0.02 in ln V), and the shape and atoms relaxed, in the same magnetic order, the pressure changes by +3.48 and −3.19 GPa, which is a bulk modulus of 167 GPa. Each 1% of volume changes a by 0.34%, b by 0.35% and c by 0.31%.", "The moments are too weak for a slope, at 0.045 μB per atom. From the squeezed cell to the stretched one, the integral of the spin density's size is 0.031, 0.045 and 0.055 μB per atom.", "The remaining notes are on the crystal's structure and ground state.", "The magnetic order is undecided, since the lowest states are too close to rank with confidence. Only some starts reach its moments, and DFT often gives such a metal moments that the real one lacks, so this one's may not be real."]}, "run_times": {"this_property": ["r²SCAN relaxation in a fixed cell, 8 runs (24 atoms, 216 k-points, spin-polarised): from 44 s (3 steps) to 1.9 min (2 steps) on 16 vCPUs, summing to 12 min."]}}